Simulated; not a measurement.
{"material": "amorphous Y₀.₈Ga₀.₂O₀.₉₁N₀.₃₉ on 4H-SiC", "family": "amorphous insulators on GaN and silicon carbide", "design": {"channel": "4H-SiC", "host": "Y", "guest": "Ga", "share": 0.2, "nitrogen": 0.3}, "what": "one periodic stack of amorphous Y₀.₈Ga₀.₂O₀.₉₁N₀.₃₉ and 4H-SiC(0001), with two interfaces", "formula": "Ga9Y36C120H24N21O48Si120", "method": "Quenched from the melt with the learned potential PET-MAD, and partly relaxed in r²SCAN with the channel's inner planes held. The barriers use this stack's line-up, HSE06 edges for the channel, and dielectric-dependent PBE0 edges for the vibrating glass. The channel is two mirrored halves, whose backs are capped with hydrogen and face each other across a gap.", "check_against_measurements": {"summary": "Barriers for holes were compared with 18 photoemission values from three groups, mostly of simple oxides on GaN. A change of insulator within one group's values was 0.63 eV off, against 1.03 eV for predicting no change, but among the metal oxides alone it was hardly better than predicting no change. Barriers for electrons failed the same check (1.6 eV off, no better than no change), and oxynitrides, the interface's own dipole and the other properties are unchecked.", "properties": {"barrier for holes": {"bar": "missed, with an error in a change of 0.63 eV, where 0.5 was allowed and predicting no change gives 1.03", "least_change_taken_as_resolved": "0.65 eV"}}, "failed": {"barrier for electrons": "an error in a change of 1.63 eV, against a bar of 0.50 and 1.60 for predicting no change"}}, "known_limit": "Against 12 measured cases on GaN and SiC, ten of this method's conduction edges were within about 0.8 eV, as often high as low. MgO's was about 3 eV too low, and that of an oxide of Al and Ti 1.5 eV too high. So a change in the barrier for electrons between insulators was no better than predicting none.", "caveats": ["By our own rule, a cell is partly crystallised if its cations' strongest Bragg peak is over half a perfect crystal's. Glassy ones have 0.15 to 0.4 of it, and some lie between.", "The hybrid's gaps of these glasses can miss those of real films by about 2 eV either way. Silica's is 9.9 eV against a measured 8.9 (Afanas'ev and Stesmans, 2000), and MgO's barriers on GaN are 2.3 eV for holes and 0.1 for electrons, against a measured 1.2 and 2.8 (Supardan and colleagues, 2019)."], "quench_ps": 13.8, "partly_crystallised": false, "strongest_bragg_peak_of_the_cations": 0.186, "barriers_ev": {"electrons": -0.316, "holes": 0.982}, "r2scan_gap_at_one_k_point_ev": 1.138, "largest_force_left_ev_angstrom": 0.132, "structure_from_learned_potential": {"lattice_angstrom": [[9.228, 5.328, 0.0], [-9.228, 5.328, 0.0], [0.0, 0.0, 46.97]], "sites_fractional": [["Si", 0.0008, 0.5051, 0.583], ["Si", 0.1683, 0.8366, 0.5865], ["Si", 0.0066, 0.0076, 0.5821], ["Si", 0.1663, 0.3358, 0.5832], ["Si", 0.3316, 0.6675, 0.5861], ["Si", 0.3352, 0.1706, 0.5869], ["Si", 0.4965, 0.5003, 0.5825], ["Si", 0.6669, 0.8356, 0.5822], ["Si", 0.4998, 0.0008, 0.5832], ["Si", 0.6662, 0.3366, 0.5825], ["Si", 0.8381, 0.6782, 0.5833], ["Si", 0.8327, 0.1691, 0.5836], ["C", 0.1678, 0.6709, 0.5709], ["C", 0.3332, 0.0025, 0.5715], ["C", 0.1712, 0.1723, 0.5703], ["C", 0.3316, 0.5023, 0.5702], ["C", 0.4995, 0.8337, 0.5704], ["C", 0.499, 0.3348, 0.57], ["C", 0.6669, 0.6686, 0.5701], ["C", 0.8348, 0.0028, 0.5701], ["C", 0.6667, 0.1686, 0.5701], ["C", 0.8342, 0.5069, 0.5706], ["C", 0.0045, 0.839, 0.5702], ["C", 0.9993, 0.3359, 0.57], ["Si", 0.1674, 0.6679, 0.5306], ["Si", 0.3328, 0.0003, 0.5308], ["Si", 0.1682, 0.1679, 0.53], ["Si", 0.3326, 0.5004, 0.53], ["Si", 0.4992, 0.8329, 0.5301], ["Si", 0.499, 0.3328, 0.53], ["Si", 0.6667, 0.6667, 0.5297], ["Si", 0.8335, 0.0006, 0.5297], ["Si", 0.6664, 0.1668, 0.5298], ["Si", 0.8336, 0.5016, 0.5299], ["Si", 0.0013, 0.834, 0.5299], ["Si", 0.0, 0.3338, 0.5298], ["C", 0.1667, 0.5, 0.5165], ["C", 0.3333, 0.8333, 0.5165], ["C", 0.1667, 1.0, 0.5165], ["C", 0.3333, 0.3333, 0.5165], ["C", 0.5, 0.6667, 0.5165], ["C", 0.5, 0.1667, 0.5165], ["C", 0.6667, 0.5, 0.5165], ["C", 0.8333, 0.8333, 0.5165], ["C", 0.6667, 1.0, 0.5165], ["C", 0.8333, 0.3333, 0.5165], ["C", 0.0, 0.6667, 0.5165], ["C", 0.0, 0.1667, 0.5165], ["Si", 0.1667, 0.5, 0.4762], ["Si", 0.3333, 0.8333, 0.4762], ["Si", 0.1667, 1.0, 0.4762], ["Si", 0.3333, 0.3333, 0.4762], ["Si", 0.5, 0.6667, 0.4762], ["Si", 0.5, 0.1667, 0.4762], ["Si", 0.6667, 0.5, 0.4762], ["Si", 0.8333, 0.8333, 0.4762], ["Si", 0.6667, 1.0, 0.4762], ["Si", 0.8333, 0.3333, 0.4762], ["Si", 0.0, 0.6667, 0.4762], ["Si", 0.0, 0.1667, 0.4762], ["C", 0.1667, 0.6667, 0.4628], ["C", 0.3333, 0.0, 0.4628], ["C", 0.1667, 0.1667, 0.4628], ["C", 0.3333, 0.5, 0.4628], ["C", 0.5, 0.8333, 0.4628], ["C", 0.5, 0.3333, 0.4628], ["C", 0.6667, 0.6667, 0.4628], ["C", 0.8333, 0.0, 0.4628], ["C", 0.6667, 0.1667, 0.4628], ["C", 0.8333, 0.5, 0.4628], ["C", 0.0, 0.8333, 0.4628], ["C", 0.0, 0.3333, 0.4628], ["Si", 0.1667, 0.6667, 0.4226], ["Si", 0.3333, 0.0, 0.4226], ["Si", 0.1667, 0.1667, 0.4226], ["Si", 0.3333, 0.5, 0.4226], ["Si", 0.5, 0.8333, 0.4226], ["Si", 0.5, 0.3333, 0.4226], ["Si", 0.6667, 0.6667, 0.4226], ["Si", 0.8333, 0.0, 0.4226], ["Si", 0.6667, 0.1667, 0.4226], ["Si", 0.8333, 0.5, 0.4226], ["Si", 0.0, 0.8333, 0.4226], ["Si", 0.0, 0.3333, 0.4226], ["C", 1.0, 0.5, 0.4093], ["C", 0.1667, 0.8333, 0.4093], ["C", 0.0, 0.0, 0.4093], ["C", 0.1667, 0.3333, 0.4093], ["C", 0.3333, 0.6667, 0.4093], ["C", 0.3333, 0.1667, 0.4093], ["C", 0.5, 0.5, 0.4093], ["C", 0.6667, 0.8333, 0.4093], ["C", 0.5, 1.0, 0.4093], ["C", 0.6667, 0.3333, 0.4093], ["C", 0.8333, 0.6667, 0.4093], ["C", 0.8333, 0.1667, 0.4093], ["Si", 1.0, 0.5, 0.369], ["Si", 0.1667, 0.8333, 0.369], ["Si", 0.0, 0.0, 0.369], ["Si", 0.1667, 0.3333, 0.369], ["Si", 0.3333, 0.6667, 0.369], ["Si", 0.3333, 0.1667, 0.369], ["Si", 0.5, 0.5, 0.369], ["Si", 0.6667, 0.8333, 0.369], ["Si", 0.5, 1.0, 0.369], ["Si", 0.6667, 0.3333, 0.369], ["Si", 0.8333, 0.6667, 0.369], ["Si", 0.8333, 0.1667, 0.369], ["C", 0.1667, 0.6667, 0.3556], ["C", 0.3333, 0.0, 0.3556], ["C", 0.1667, 0.1667, 0.3556], ["C", 0.3333, 0.5, 0.3556], ["C", 0.5, 0.8333, 0.3556], ["C", 0.5, 0.3333, 0.3556], ["C", 0.6667, 0.6667, 0.3556], ["C", 0.8333, 0.0, 0.3556], ["C", 0.6667, 0.1667, 0.3556], ["C", 0.8333, 0.5, 0.3556], ["C", 0.0, 0.8333, 0.3556], ["C", 0.0, 0.3333, 0.3556], ["H", 0.1667, 0.6667, 0.3328], ["H", 0.3333, 0.0, 0.3328], ["H", 0.1667, 0.1667, 0.3328], ["H", 0.3333, 0.5, 0.3328], ["H", 0.5, 0.8333, 0.3328], ["H", 0.5, 0.3333, 0.3328], ["H", 0.6667, 0.6667, 0.3328], ["H", 0.8333, 0.0, 0.3328], ["H", 0.6667, 0.1667, 0.3328], ["H", 0.8333, 0.5, 0.3328], ["H", 0.0, 0.8333, 0.3328], ["H", 0.0, 0.3333, 0.3328], ["Si", 0.0009, 0.5081, 0.9999], ["Si", 0.1745, 0.8381, 0.0008], ["Si", 0.9953, 0.9949, 0.997], ["Si", 0.1634, 0.3355, 0.9979], ["Si", 0.3327, 0.6712, 0.9949], ["Si", 0.3389, 0.1702, 0.9982], ["Si", 0.497, 0.4989, 0.0014], ["Si", 0.6634, 0.8337, 0.9994], ["Si", 0.5053, 0.0058, 0.9997], ["Si", 0.6712, 0.3398, 0.0014], ["Si", 0.8283, 0.6634, 0.0065], ["Si", 0.8336, 0.1653, 0.9992], ["C", 0.1704, 0.6699, 0.013], ["C", 0.3372, 0.0044, 0.0134], ["C", 0.165, 0.165, 0.0112], ["C", 0.3317, 0.5035, 0.012], ["C", 0.4982, 0.8342, 0.0123], ["C", 0.5005, 0.3352, 0.0143], ["C", 0.6629, 0.6677, 0.0142], ["C", 0.8327, 0.9983, 0.0127], ["C", 0.6701, 0.17, 0.0136], ["C", 0.8362, 0.5022, 0.0159], ["C", 0.0015, 0.833, 0.0131], ["C", 0.9976, 0.3363, 0.0125], ["Si", 0.1683, 0.6671, 0.0532], ["Si", 0.3343, 0.001, 0.0534], ["Si", 0.1662, 0.1664, 0.0522], ["Si", 0.3324, 0.5009, 0.0526], ["Si", 0.499, 0.833, 0.0527], ["Si", 0.4991, 0.3329, 0.0538], ["Si", 0.6656, 0.6669, 0.0545], ["Si", 0.8335, 0.0003, 0.053], ["Si", 0.6673, 0.1668, 0.0535], ["Si", 0.8342, 0.4999, 0.0551], ["Si", 0.0008, 0.8339, 0.0539], ["Si", 0.9995, 0.3337, 0.0529], ["C", 0.1667, 0.5, 0.0669], ["C", 0.3333, 0.8333, 0.0669], ["C", 0.1667, 1.0, 0.0669], ["C", 0.3333, 0.3333, 0.0669], ["C", 0.5, 0.6667, 0.0669], ["C", 0.5, 0.1667, 0.0669], ["C", 0.6667, 0.5, 0.0669], ["C", 0.8333, 0.8333, 0.0669], ["C", 0.6667, 1.0, 0.0669], ["C", 0.8333, 0.3333, 0.0669], ["C", 0.0, 0.6667, 0.0669], ["C", 0.0, 0.1667, 0.0669], ["Si", 0.1667, 0.5, 0.1072], ["Si", 0.3333, 0.8333, 0.1072], ["Si", 0.1667, 1.0, 0.1072], ["Si", 0.3333, 0.3333, 0.1072], ["Si", 0.5, 0.6667, 0.1072], ["Si", 0.5, 0.1667, 0.1072], ["Si", 0.6667, 0.5, 0.1072], ["Si", 0.8333, 0.8333, 0.1072], ["Si", 0.6667, 1.0, 0.1072], ["Si", 0.8333, 0.3333, 0.1072], ["Si", 0.0, 0.6667, 0.1072], ["Si", 0.0, 0.1667, 0.1072], ["C", 0.1667, 0.6667, 0.1206], ["C", 0.3333, 0.0, 0.1206], ["C", 0.1667, 0.1667, 0.1206], ["C", 0.3333, 0.5, 0.1206], ["C", 0.5, 0.8333, 0.1206], ["C", 0.5, 0.3333, 0.1206], ["C", 0.6667, 0.6667, 0.1206], ["C", 0.8333, 0.0, 0.1206], ["C", 0.6667, 0.1667, 0.1206], ["C", 0.8333, 0.5, 0.1206], ["C", 0.0, 0.8333, 0.1206], ["C", 0.0, 0.3333, 0.1206], ["Si", 0.1667, 0.6667, 0.1608], ["Si", 0.3333, 0.0, 0.1608], ["Si", 0.1667, 0.1667, 0.1608], ["Si", 0.3333, 0.5, 0.1608], ["Si", 0.5, 0.8333, 0.1608], ["Si", 0.5, 0.3333, 0.1608], ["Si", 0.6667, 0.6667, 0.1608], ["Si", 0.8333, 0.0, 0.1608], ["Si", 0.6667, 0.1667, 0.1608], ["Si", 0.8333, 0.5, 0.1608], ["Si", 0.0, 0.8333, 0.1608], ["Si", 0.0, 0.3333, 0.1608], ["C", 1.0, 0.5, 0.1741], ["C", 0.1667, 0.8333, 0.1741], ["C", 0.0, 0.0, 0.1741], ["C", 0.1667, 0.3333, 0.1741], ["C", 0.3333, 0.6667, 0.1741], ["C", 0.3333, 0.1667, 0.1741], ["C", 0.5, 0.5, 0.1741], ["C", 0.6667, 0.8333, 0.1741], ["C", 0.5, 1.0, 0.1741], ["C", 0.6667, 0.3333, 0.1741], ["C", 0.8333, 0.6667, 0.1741], ["C", 0.8333, 0.1667, 0.1741], ["Si", 1.0, 0.5, 0.2144], ["Si", 0.1667, 0.8333, 0.2144], ["Si", 0.0, 0.0, 0.2144], ["Si", 0.1667, 0.3333, 0.2144], ["Si", 0.3333, 0.6667, 0.2144], ["Si", 0.3333, 0.1667, 0.2144], ["Si", 0.5, 0.5, 0.2144], ["Si", 0.6667, 0.8333, 0.2144], ["Si", 0.5, 1.0, 0.2144], ["Si", 0.6667, 0.3333, 0.2144], ["Si", 0.8333, 0.6667, 0.2144], ["Si", 0.8333, 0.1667, 0.2144], ["C", 0.1667, 0.6667, 0.2278], ["C", 0.3333, 0.0, 0.2278], ["C", 0.1667, 0.1667, 0.2278], ["C", 0.3333, 0.5, 0.2278], ["C", 0.5, 0.8333, 0.2278], ["C", 0.5, 0.3333, 0.2278], ["C", 0.6667, 0.6667, 0.2278], ["C", 0.8333, 0.0, 0.2278], ["C", 0.6667, 0.1667, 0.2278], ["C", 0.8333, 0.5, 0.2278], ["C", 0.0, 0.8333, 0.2278], ["C", 0.0, 0.3333, 0.2278], ["H", 0.1667, 0.6667, 0.2506], ["H", 0.3333, 0.0, 0.2506], ["H", 0.1667, 0.1667, 0.2506], ["H", 0.3333, 0.5, 0.2506], ["H", 0.5, 0.8333, 0.2506], ["H", 0.5, 0.3333, 0.2506], ["H", 0.6667, 0.6667, 0.2506], ["H", 0.8333, 0.0, 0.2506], ["H", 0.6667, 0.1667, 0.2506], ["H", 0.8333, 0.5, 0.2506], ["H", 0.0, 0.8333, 0.2506], ["H", 0.0, 0.3333, 0.2506], ["O", 0.3836, 0.8836, 0.7309], ["Y", 0.4353, 0.2991, 0.8793], ["Y", 0.5149, 0.8438, 0.6467], ["O", 0.2345, 0.0421, 0.7649], ["Y", 0.8098, 0.7332, 0.7016], ["Y", 0.4489, 0.7141, 0.7188], ["O", 0.8245, 0.1463, 0.9641], ["O", 0.5611, 0.5858, 0.6765], ["O", 0.1593, 0.8295, 0.6213], ["O", 0.6852, 0.7638, 0.9099], ["Y", 0.1174, 0.3417, 0.7091], ["O", 0.2436, 0.5491, 0.8181], ["O", 0.126, 0.2751, 0.7781], ["N", 0.1873, 0.1978, 0.847], ["N", 0.3364, 0.1722, 0.6231], ["N", 0.6432, 0.0594, 0.6841], ["Y", 0.4511, 0.972, 0.8691], ["N", 0.6849, 0.8327, 0.7234], ["Y", 0.9585, 0.7366, 0.95], ["O", 0.342, 0.4671, 0.7293], ["Y", 0.158, 0.8503, 0.7231], ["O", 0.0174, 0.7144, 0.6887], ["O", 0.4386, 0.3091, 0.788], ["Y", 0.7032, 0.2174, 0.938], ["Y", 0.8011, 0.3181, 0.6911], ["Y", 0.8288, 0.3341, 0.868], ["N", 0.8951, 0.5544, 0.8508], ["Y", 0.644, 0.4607, 0.8169], ["Ga", 0.7788, 0.9931, 0.6983], ["O", 0.4911, 0.5005, 0.6175], ["N", 0.174, 0.861, 0.8344], ["Ga", 0.9532, 0.74, 0.8286], ["O", 0.8905, 0.3744, 0.7339], ["O", 0.6764, 0.8391, 0.618], ["Y", 0.7021, 0.7432, 0.7665], ["O", 0.8406, 0.6613, 0.795], ["Y", 0.1118, 0.476, 0.9349], ["O", 0.0721, 0.3996, 0.8661], ["Y", 0.4912, 0.6397, 0.9352], ["O", 0.3386, 0.6892, 0.6776], ["Ga", 0.8481, 0.8786, 0.6358], ["N", 0.8731, 0.8342, 0.8509], ["O", 0.1762, 0.8448, 0.9656], ["Y", 0.0696, 0.3085, 0.8211], ["Y", 0.4577, 0.6257, 0.8403], ["N", 0.3585, 0.1798, 0.9619], ["Y", 0.5056, 0.3914, 0.7083], ["O", 0.5086, 0.9991, 0.6184], ["Y", 0.3341, 0.8143, 0.7794], ["Y", 0.512, 0.1646, 0.6464], ["O", 0.5965, 0.4016, 0.9125], ["Y", 0.2958, 0.1052, 0.8166], ["O", 0.8932, 0.346, 0.9121], ["O", 0.0115, 0.0127, 0.6172], ["O", 0.8324, 0.9615, 0.7859], ["O", 0.2821, 0.372, 0.9058], ["Ga", 0.6456, 0.1752, 0.8163], ["O", 0.5451, 0.8579, 0.8429], ["N", 0.3297, 0.6811, 0.9577], ["O", 0.2504, 0.2878, 0.681], ["Y", 0.1744, 0.1746, 0.9401], ["Y", 0.351, 0.9019, 0.9335], ["O", 0.5795, 0.0324, 0.9072], ["Ga", 0.1316, 0.2701, 0.8796], ["O", 0.9321, 0.1358, 0.7238], ["N", 0.5359, 0.2062, 0.8453], ["O", 0.693, 0.5586, 0.7369], ["O", 0.8412, 0.7035, 0.6191], ["Y", 0.732, 0.183, 0.7572], ["N", 0.5571, 0.5078, 0.8571], ["Y", 0.8115, 0.9702, 0.9324], ["O", 0.156, 0.335, 0.6188], ["Y", 0.0193, 0.0518, 0.7582], ["O", 0.5534, 0.5993, 0.8018], ["N", 0.5579, 0.2151, 0.7315], ["N", 0.9797, 0.965, 0.9606], ["O", 0.6543, 0.8169, 0.9647], ["Y", 0.7738, 0.9532, 0.8309], ["Ga", 0.5262, 0.3488, 0.9498], ["Y", 0.3338, 0.4877, 0.6499], ["O", 0.9992, 0.538, 0.9656], ["O", 0.4442, 0.703, 0.7662], ["Ga", 0.4866, 0.0495, 0.7072], ["O", 0.5166, 0.0169, 0.9651], ["Ga", 0.9898, 0.3314, 0.635], ["O", 0.0133, 0.0996, 0.9016], ["Y", 0.7603, 0.6429, 0.8824], ["O", 0.7505, 0.3477, 0.7879], ["N", 0.3321, 0.6665, 0.6223], ["Y", 0.1411, 0.6429, 0.8543], ["Y", 0.1352, 0.6634, 0.6526], ["O", 0.9532, 0.8361, 0.7392], ["O", 0.8378, 0.1743, 0.6187], ["N", 0.638, 0.364, 0.6757], ["Y", 0.6685, 0.5179, 0.6423], ["O", 0.3096, 0.0487, 0.8966], ["N", 0.0311, 0.4044, 0.6718], ["Y", 0.1703, 0.0806, 0.6554], ["O", 0.996, 0.4984, 0.6182], ["O", 0.6648, 0.3402, 0.6172], ["Ga", 0.4432, 0.1636, 0.7643], ["O", 0.122, 0.6969, 0.7578], ["Y", 0.086, 0.9558, 0.8761], ["Y", 0.3499, 0.4637, 0.7758], ["O", 0.3296, 0.0331, 0.6838], ["N", 0.5058, 0.0543, 0.7883], ["O", 0.9793, 0.7671, 0.9061], ["N", 0.8902, 0.9372, 0.6731], ["O", 0.5092, 0.5035, 0.9662], ["N", 0.1518, 0.3403, 0.9623], ["Y", 0.8855, 0.5519, 0.7591], ["N", 0.8224, 0.1862, 0.831], ["O", 0.2908, 0.7534, 0.8904], ["N", 0.6923, 0.3713, 0.9665]]}, "structure_after_r2scan": {"lattice_angstrom": [[9.228, 5.328, 0.0], [-9.228, 5.328, 0.0], [0.0, 0.0, 46.97]], "sites_fractional": [["Si", 0.0003, 0.5004, 0.5832], ["Si", 0.1672, 0.833, 0.5865], ["Si", 0.0053, 0.0038, 0.5822], ["Si", 0.167, 0.332, 0.5824], ["Si", 0.3314, 0.6628, 0.5861], ["Si", 0.3364, 0.1668, 0.5865], ["Si", 0.4976, 0.4979, 0.5827], ["Si", 0.6679, 0.8326, 0.5821], ["Si", 0.5002, 0.9965, 0.583], ["Si", 0.6661, 0.3336, 0.5821], ["Si", 0.8365, 0.6719, 0.5828], ["Si", 0.8323, 0.1662, 0.5834], ["C", 0.1671, 0.6675, 0.5713], ["C", 0.3332, 0.9984, 0.5715], ["C", 0.1708, 0.168, 0.5702], ["C", 0.3325, 0.4993, 0.5701], ["C", 0.4997, 0.8301, 0.5705], ["C", 0.4992, 0.3326, 0.5699], ["C", 0.6667, 0.6657, 0.5699], ["C", 0.8349, 0.0005, 0.5701], ["C", 0.6663, 0.1657, 0.57], ["C", 0.8346, 0.5026, 0.5704], ["C", 0.0035, 0.8355, 0.5703], ["C", 0.9995, 0.3329, 0.5699], ["Si", 0.1672, 0.6674, 0.5307], ["Si", 0.3327, 0.9995, 0.5308], ["Si", 0.1681, 0.1669, 0.53], ["Si", 0.333, 0.5001, 0.53], ["Si", 0.4992, 0.8321, 0.5301], ["Si", 0.4989, 0.3324, 0.53], ["Si", 0.6664, 0.6662, 0.5297], ["Si", 0.8335, 0.0003, 0.5298], ["Si", 0.6664, 0.1662, 0.5298], ["Si", 0.8338, 0.5009, 0.5299], ["Si", 0.0012, 0.8335, 0.53], ["Si", 0.9999, 0.3333, 0.5298], ["C", 0.1667, 0.5, 0.5165], ["C", 0.3333, 0.8333, 0.5165], ["C", 0.1667, 1.0, 0.5165], ["C", 0.3333, 0.3333, 0.5165], ["C", 0.5, 0.6667, 0.5165], ["C", 0.5, 0.1667, 0.5165], ["C", 0.6667, 0.5, 0.5165], ["C", 0.8333, 0.8333, 0.5165], ["C", 0.6667, 1.0, 0.5165], ["C", 0.8333, 0.3333, 0.5165], ["C", 0.0, 0.6667, 0.5165], ["C", 0.0, 0.1667, 0.5165], ["Si", 0.1667, 0.5, 0.4762], ["Si", 0.3333, 0.8333, 0.4762], ["Si", 0.1667, 1.0, 0.4762], ["Si", 0.3333, 0.3333, 0.4762], ["Si", 0.5, 0.6667, 0.4762], ["Si", 0.5, 0.1667, 0.4762], ["Si", 0.6667, 0.5, 0.4762], ["Si", 0.8333, 0.8333, 0.4762], ["Si", 0.6667, 1.0, 0.4762], ["Si", 0.8333, 0.3333, 0.4762], ["Si", 0.0, 0.6667, 0.4762], ["Si", 0.0, 0.1667, 0.4762], ["C", 0.1667, 0.6667, 0.4628], ["C", 0.3333, 0.0, 0.4628], ["C", 0.1667, 0.1667, 0.4628], ["C", 0.3333, 0.5, 0.4628], ["C", 0.5, 0.8333, 0.4628], ["C", 0.5, 0.3333, 0.4628], ["C", 0.6667, 0.6667, 0.4628], ["C", 0.8333, 0.0, 0.4628], ["C", 0.6667, 0.1667, 0.4628], ["C", 0.8333, 0.5, 0.4628], ["C", 0.0, 0.8333, 0.4628], ["C", 0.0, 0.3333, 0.4628], ["Si", 0.1667, 0.6667, 0.4226], ["Si", 0.3333, 0.0, 0.4226], ["Si", 0.1667, 0.1667, 0.4226], ["Si", 0.3333, 0.5, 0.4226], ["Si", 0.5, 0.8333, 0.4226], ["Si", 0.5, 0.3333, 0.4226], ["Si", 0.6667, 0.6667, 0.4226], ["Si", 0.8333, 0.0, 0.4226], ["Si", 0.6667, 0.1667, 0.4226], ["Si", 0.8333, 0.5, 0.4226], ["Si", 0.0, 0.8333, 0.4226], ["Si", 0.0, 0.3333, 0.4226], ["C", 1.0, 0.5, 0.4093], ["C", 0.1667, 0.8333, 0.4093], ["C", 0.0, 0.0, 0.4093], ["C", 0.1667, 0.3333, 0.4093], ["C", 0.3333, 0.6667, 0.4093], ["C", 0.3333, 0.1667, 0.4093], ["C", 0.5, 0.5, 0.4093], ["C", 0.6667, 0.8333, 0.4093], ["C", 0.5, 1.0, 0.4093], ["C", 0.6667, 0.3333, 0.4093], ["C", 0.8333, 0.6667, 0.4093], ["C", 0.8333, 0.1667, 0.4093], ["Si", 1.0, 0.5, 0.369], ["Si", 0.1667, 0.8333, 0.369], ["Si", 0.0, 0.0, 0.369], ["Si", 0.1667, 0.3333, 0.369], ["Si", 0.3333, 0.6667, 0.369], ["Si", 0.3333, 0.1667, 0.369], ["Si", 0.5, 0.5, 0.369], ["Si", 0.6667, 0.8333, 0.369], ["Si", 0.5, 1.0, 0.369], ["Si", 0.6667, 0.3333, 0.369], ["Si", 0.8333, 0.6667, 0.369], ["Si", 0.8333, 0.1667, 0.369], ["C", 0.1667, 0.6667, 0.3556], ["C", 0.3333, 0.0, 0.3556], ["C", 0.1667, 0.1667, 0.3556], ["C", 0.3333, 0.5, 0.3556], ["C", 0.5, 0.8333, 0.3556], ["C", 0.5, 0.3333, 0.3556], ["C", 0.6667, 0.6667, 0.3556], ["C", 0.8333, 0.0, 0.3556], ["C", 0.6667, 0.1667, 0.3556], ["C", 0.8333, 0.5, 0.3556], ["C", 0.0, 0.8333, 0.3556], ["C", 0.0, 0.3333, 0.3556], ["H", 0.1667, 0.6667, 0.3328], ["H", 0.3333, 0.0, 0.3328], ["H", 0.1667, 0.1667, 0.3328], ["H", 0.3333, 0.5, 0.3328], ["H", 0.5, 0.8333, 0.3328], ["H", 0.5, 0.3333, 0.3328], ["H", 0.6667, 0.6667, 0.3328], ["H", 0.8333, 0.0, 0.3328], ["H", 0.6667, 0.1667, 0.3328], ["H", 0.8333, 0.5, 0.3328], ["H", 0.0, 0.8333, 0.3328], ["H", 0.0, 0.3333, 0.3328], ["Si", 0.9999, 0.5058, 0.0002], ["Si", 0.1685, 0.8333, 0.0012], ["Si", 0.9922, 0.9921, 0.9972], ["Si", 0.1631, 0.336, 0.9969], ["Si", 0.3319, 0.6702, 0.9956], ["Si", 0.3361, 0.1661, 0.998], ["Si", 0.4951, 0.4955, 0.0], ["Si", 0.6624, 0.8346, 0.9991], ["Si", 0.5039, 0.0046, 0.9993], ["Si", 0.6705, 0.3393, 0.0009], ["Si", 0.8289, 0.6635, 0.0107], ["Si", 0.8329, 0.1636, 0.9988], ["C", 0.1684, 0.6676, 0.0133], ["C", 0.3344, 0.0006, 0.0131], ["C", 0.1637, 0.1642, 0.0107], ["C", 0.332, 0.5023, 0.0116], ["C", 0.4979, 0.8342, 0.0123], ["C", 0.499, 0.3333, 0.0137], ["C", 0.6619, 0.666, 0.0131], ["C", 0.8311, 0.9971, 0.0128], ["C", 0.669, 0.1691, 0.0132], ["C", 0.8351, 0.5008, 0.016], ["C", 0.9988, 0.8317, 0.0138], ["C", 0.9972, 0.3347, 0.0122], ["Si", 0.1685, 0.6666, 0.0532], ["Si", 0.3342, 0.0003, 0.0532], ["Si", 0.1658, 0.1666, 0.0519], ["Si", 0.3323, 0.5001, 0.0524], ["Si", 0.4991, 0.8335, 0.0527], ["Si", 0.4984, 0.3323, 0.0534], ["Si", 0.6645, 0.6665, 0.0546], ["Si", 0.833, 0.0003, 0.053], ["Si", 0.6668, 0.1665, 0.0532], ["Si", 0.8341, 0.4991, 0.0555], ["Si", 0.0009, 0.834, 0.0547], ["Si", 0.9997, 0.3334, 0.0527], ["C", 0.1667, 0.5, 0.0669], ["C", 0.3333, 0.8333, 0.0669], ["C", 0.1667, 1.0, 0.0669], ["C", 0.3333, 0.3333, 0.0669], ["C", 0.5, 0.6667, 0.0669], ["C", 0.5, 0.1667, 0.0669], ["C", 0.6667, 0.5, 0.0669], ["C", 0.8333, 0.8333, 0.0669], ["C", 0.6667, 1.0, 0.0669], ["C", 0.8333, 0.3333, 0.0669], ["C", 0.0, 0.6667, 0.0669], ["C", 0.0, 0.1667, 0.0669], ["Si", 0.1667, 0.5, 0.1072], ["Si", 0.3333, 0.8333, 0.1072], ["Si", 0.1667, 1.0, 0.1072], ["Si", 0.3333, 0.3333, 0.1072], ["Si", 0.5, 0.6667, 0.1072], ["Si", 0.5, 0.1667, 0.1072], ["Si", 0.6667, 0.5, 0.1072], ["Si", 0.8333, 0.8333, 0.1072], ["Si", 0.6667, 1.0, 0.1072], ["Si", 0.8333, 0.3333, 0.1072], ["Si", 0.0, 0.6667, 0.1072], ["Si", 0.0, 0.1667, 0.1072], ["C", 0.1667, 0.6667, 0.1206], ["C", 0.3333, 0.0, 0.1206], ["C", 0.1667, 0.1667, 0.1206], ["C", 0.3333, 0.5, 0.1206], ["C", 0.5, 0.8333, 0.1206], ["C", 0.5, 0.3333, 0.1206], ["C", 0.6667, 0.6667, 0.1206], ["C", 0.8333, 0.0, 0.1206], ["C", 0.6667, 0.1667, 0.1206], ["C", 0.8333, 0.5, 0.1206], ["C", 0.0, 0.8333, 0.1206], ["C", 0.0, 0.3333, 0.1206], ["Si", 0.1667, 0.6667, 0.1608], ["Si", 0.3333, 0.0, 0.1608], ["Si", 0.1667, 0.1667, 0.1608], ["Si", 0.3333, 0.5, 0.1608], ["Si", 0.5, 0.8333, 0.1608], ["Si", 0.5, 0.3333, 0.1608], ["Si", 0.6667, 0.6667, 0.1608], ["Si", 0.8333, 0.0, 0.1608], ["Si", 0.6667, 0.1667, 0.1608], ["Si", 0.8333, 0.5, 0.1608], ["Si", 0.0, 0.8333, 0.1608], ["Si", 0.0, 0.3333, 0.1608], ["C", 1.0, 0.5, 0.1741], ["C", 0.1667, 0.8333, 0.1741], ["C", 0.0, 0.0, 0.1741], ["C", 0.1667, 0.3333, 0.1741], ["C", 0.3333, 0.6667, 0.1741], ["C", 0.3333, 0.1667, 0.1741], ["C", 0.5, 0.5, 0.1741], ["C", 0.6667, 0.8333, 0.1741], ["C", 0.5, 1.0, 0.1741], ["C", 0.6667, 0.3333, 0.1741], ["C", 0.8333, 0.6667, 0.1741], ["C", 0.8333, 0.1667, 0.1741], ["Si", 1.0, 0.5, 0.2144], ["Si", 0.1667, 0.8333, 0.2144], ["Si", 0.0, 0.0, 0.2144], ["Si", 0.1667, 0.3333, 0.2144], ["Si", 0.3333, 0.6667, 0.2144], ["Si", 0.3333, 0.1667, 0.2144], ["Si", 0.5, 0.5, 0.2144], ["Si", 0.6667, 0.8333, 0.2144], ["Si", 0.5, 1.0, 0.2144], ["Si", 0.6667, 0.3333, 0.2144], ["Si", 0.8333, 0.6667, 0.2144], ["Si", 0.8333, 0.1667, 0.2144], ["C", 0.1667, 0.6667, 0.2278], ["C", 0.3333, 0.0, 0.2278], ["C", 0.1667, 0.1667, 0.2278], ["C", 0.3333, 0.5, 0.2278], ["C", 0.5, 0.8333, 0.2278], ["C", 0.5, 0.3333, 0.2278], ["C", 0.6667, 0.6667, 0.2278], ["C", 0.8333, 0.0, 0.2278], ["C", 0.6667, 0.1667, 0.2278], ["C", 0.8333, 0.5, 0.2278], ["C", 0.0, 0.8333, 0.2278], ["C", 0.0, 0.3333, 0.2278], ["H", 0.1667, 0.6667, 0.2506], ["H", 0.3333, 0.0, 0.2506], ["H", 0.1667, 0.1667, 0.2506], ["H", 0.3333, 0.5, 0.2506], ["H", 0.5, 0.8333, 0.2506], ["H", 0.5, 0.3333, 0.2506], ["H", 0.6667, 0.6667, 0.2506], ["H", 0.8333, 0.0, 0.2506], ["H", 0.6667, 0.1667, 0.2506], ["H", 0.8333, 0.5, 0.2506], ["H", 0.0, 0.8333, 0.2506], ["H", 0.0, 0.3333, 0.2506], ["O", 0.3945, 0.8441, 0.7304], ["Y", 0.4445, 0.2493, 0.8792], ["Y", 0.5152, 0.8329, 0.6467], ["O", 0.2416, 0.9966, 0.7635], ["Y", 0.8213, 0.6994, 0.7029], ["Y", 0.4616, 0.6705, 0.7173], ["O", 0.8251, 0.1428, 0.964], ["O", 0.5511, 0.554, 0.6793], ["O", 0.1582, 0.8271, 0.6218], ["O", 0.736, 0.7199, 0.9195], ["Y", 0.1213, 0.3038, 0.7092], ["O", 0.2525, 0.5009, 0.8186], ["O", 0.1336, 0.2323, 0.7777], ["N", 0.1924, 0.1415, 0.8461], ["N", 0.3411, 0.1648, 0.6229], ["N", 0.6573, 0.0305, 0.685], ["Y", 0.4827, 0.9236, 0.8722], ["N", 0.6972, 0.8012, 0.7251], ["Y", 0.9298, 0.7188, 0.9487], ["O", 0.3452, 0.424, 0.7298], ["Y", 0.1687, 0.8119, 0.7246], ["O", 0.0289, 0.6937, 0.6886], ["O", 0.444, 0.2622, 0.7888], ["Y", 0.7053, 0.2126, 0.9369], ["Y", 0.8094, 0.2901, 0.6901], ["Y", 0.8362, 0.2832, 0.8679], ["N", 0.9053, 0.5044, 0.8513], ["Y", 0.6523, 0.415, 0.8173], ["Ga", 0.7858, 0.9578, 0.699], ["O", 0.4951, 0.4975, 0.6179], ["N", 0.1816, 0.8088, 0.8348], ["Ga", 0.9634, 0.6893, 0.83], ["O", 0.8941, 0.3384, 0.7329], ["O", 0.6784, 0.8339, 0.618], ["Y", 0.7058, 0.7012, 0.7677], ["O", 0.8467, 0.6145, 0.7965], ["Y", 0.1074, 0.4799, 0.9352], ["O", 0.0771, 0.3455, 0.8657], ["Y", 0.4958, 0.6479, 0.9351], ["O", 0.3471, 0.6674, 0.6776], ["Ga", 0.8479, 0.8619, 0.6354], ["N", 0.8867, 0.7825, 0.8539], ["O", 0.1563, 0.8333, 0.9664], ["Y", 0.0758, 0.2586, 0.8206], ["Y", 0.4658, 0.5792, 0.8427], ["N", 0.3534, 0.1694, 0.9615], ["Y", 0.512, 0.3577, 0.7093], ["O", 0.5103, 0.9901, 0.6181], ["Y", 0.3472, 0.7708, 0.7781], ["Y", 0.5186, 0.1575, 0.6453], ["O", 0.6, 0.3361, 0.9127], ["Y", 0.3128, 0.0509, 0.8177], ["O", 0.9007, 0.3376, 0.912], ["O", 0.0094, 0.0053, 0.6175], ["O", 0.8495, 0.9122, 0.7881], ["O", 0.2941, 0.3086, 0.9034], ["Ga", 0.6553, 0.1253, 0.8157], ["O", 0.5679, 0.8133, 0.8431], ["N", 0.3294, 0.68, 0.9583], ["O", 0.2457, 0.2472, 0.6805], ["Y", 0.1674, 0.1663, 0.9415], ["Y", 0.3301, 0.8859, 0.9378], ["O", 0.6461, 0.0107, 0.9056], ["Ga", 0.1405, 0.2195, 0.8783], ["O", 0.9393, 0.0986, 0.7248], ["N", 0.5476, 0.1556, 0.8455], ["O", 0.6972, 0.5216, 0.7379], ["O", 0.8371, 0.689, 0.6186], ["Y", 0.7361, 0.1437, 0.7551], ["N", 0.573, 0.4657, 0.8589], ["Y", 0.812, 0.9591, 0.931], ["O", 0.1592, 0.3292, 0.6178], ["Y", 0.0265, 0.0096, 0.7586], ["O", 0.5581, 0.5529, 0.8034], ["N", 0.5604, 0.1763, 0.7307], ["N", 0.9746, 0.9565, 0.9614], ["O", 0.6488, 0.8178, 0.9643], ["Y", 0.7944, 0.9073, 0.8326], ["Ga", 0.5224, 0.3354, 0.9495], ["Y", 0.3296, 0.4664, 0.6504], ["O", 0.9935, 0.5327, 0.9659], ["O", 0.4558, 0.6586, 0.7655], ["Ga", 0.4933, 0.0109, 0.7062], ["O", 0.5129, 0.0156, 0.9643], ["Ga", 0.9951, 0.3219, 0.6344], ["O", 0.0162, 0.0562, 0.901], ["Y", 0.7763, 0.5902, 0.8841], ["O", 0.758, 0.3035, 0.7874], ["N", 0.331, 0.6565, 0.6225], ["Y", 0.1547, 0.5918, 0.8543], ["Y", 0.144, 0.6517, 0.6519], ["O", 0.9613, 0.791, 0.7404], ["O", 0.8359, 0.1706, 0.6185], ["N", 0.6532, 0.3506, 0.6758], ["Y", 0.6684, 0.5076, 0.6434], ["O", 0.3334, 0.9908, 0.8953], ["N", 0.0443, 0.3836, 0.6717], ["Y", 0.1723, 0.0415, 0.6535], ["O", 0.9967, 0.4902, 0.6186], ["O", 0.6645, 0.3368, 0.6168], ["Ga", 0.4484, 0.1217, 0.7638], ["O", 0.1316, 0.652, 0.7574], ["Y", 0.0983, 0.9102, 0.8772], ["Y", 0.3572, 0.4199, 0.7766], ["O", 0.3452, 0.998, 0.6807], ["N", 0.5121, 0.0109, 0.7875], ["O", 0.0189, 0.7277, 0.909], ["N", 0.8891, 0.8975, 0.6732], ["O", 0.5028, 0.4961, 0.9642], ["N", 0.1538, 0.3428, 0.961], ["Y", 0.8932, 0.5135, 0.7597], ["N", 0.8316, 0.1373, 0.8302], ["O", 0.3317, 0.6836, 0.8883], ["N", 0.6951, 0.374, 0.966]]}, "definitions": "The barrier for holes is the channel's valence edge less the insulator's, and that for electrons is the insulator's conduction edge less the channel's. By our own rule, the glass's valence edge passes over one filled level for every 20 anions, which in oxides usually puts it 0.2 to 0.7 eV under the highest, and with nitrogen can put it further. Its conduction edge passes over up to as many empty levels that are spread over fewer than ten atoms.", "run_times": ["r²SCAN and HSE06 on the channel's crystal (8 atoms): 8 s on 16 vCPUs (Intel Xeon).", "melt, quench and vibrations of the glass with PET-MAD, 6 runs (106 atoms): 1,852 to 4,318 s each on 4 vCPUs (AMD EPYC).", "r²SCAN relaxation of the glass in the DFT code, 6 runs (106 atoms): 170 to 486 s each on 16 vCPUs (Intel Xeon).", "levels of the glass in the DFT code, once with HSE06 and twice with dielectric-dependent PBE0, 6 runs (106 atoms): 339 to 698 s each on 16 vCPUs (Intel Xeon).", "melt and quench of the insulator on the channel with PET-MAD, 10 runs (282 atoms): 1,241 to 2,093 s each on 16 vCPUs (AMD EPYC).", "r²SCAN relaxation of the stack in the DFT code, 10 runs (378 atoms): 230 to 674 s each on 16 vCPUs (Intel Xeon)."]}